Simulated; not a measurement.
{"material": "amorphous Ge₁₃P₁₀S₄₀Te₃₇", "nominal_atomic_percent": {"Ge": 13.0, "P": 10.0, "S": 40.0, "Te": 37.0}, "how_its_cells_were_made": "A learned potential (a NEP) cooled 6 melts of about 100 atoms (starting temperature 1200 K) at 0.7 K/ps, under 0.3 GPa, and another, PET-MAD, annealed them. VASP, in r²SCAN+rVV10 without spin, then relaxed each glass's atoms and volume at 0 K. The melts were cooled under a load, which was chosen to bring six trial glasses near their measured densities. So fast a quench leaves more disorder than a real glass has, and the composition may really crystallise or unmix.", "caution": "Some of these results are doubtful; see the notes after them.", "cell": "Number 2 of 6. One cell's values scatter about the glass's.", "atoms_in_the_cell": {"Ge": 13, "P": 10, "S": 40, "Te": 37}, "structure": {"method": "A learned potential's quench, last relaxed in r²SCAN+rVV10 by our DFT code.", "cubic_cell_side_angstrom": 14.41, "positions_angstrom": {"Ge": [[13.37, 2.83, 9.21], [0.92, 0.21, 10.61], [7.32, 14.0, 1.69], [2.02, 0.26, 7.32], [7.91, 2.25, 7.68], [8.05, 0.67, 4.35], [11.93, 2.82, 12.5], [11.79, 11.58, 13.82], [12.61, 12.52, 2.82], [9.31, 4.15, 12.92], [14.23, 13.49, 5.75], [4.44, 14.05, 14.15], [8.85, 11.77, 13.88]], "P": [[6.16, 4.09, 9.85], [0.35, 11.98, 12.43], [5.61, 14.29, 6.98], [6.62, 5.6, 11.53], [6.87, 11.72, 8.15], [8.05, 10.08, 11.0], [5.97, 3.99, 12.99], [11.0, 0.32, 5.84], [2.5, 11.64, 0.44], [1.81, 10.32, 13.06]], "S": [[6.45, 2.6, 11.41], [3.24, 9.91, 11.77], [0.2, 12.4, 3.87], [6.21, 14.03, 3.66], [2.51, 10.23, 2.08], [8.82, 1.15, 2.31], [2.62, 0.95, 9.32], [13.07, 4.07, 11.05], [6.45, 10.16, 9.59], [9.83, 2.32, 11.78], [6.59, 0.33, 14.16], [3.85, 0.55, 6.03], [7.93, 2.63, 5.45], [0.74, 8.85, 14.11], [10.2, 9.99, 13.92], [7.39, 11.75, 12.18], [10.42, 13.34, 13.66], [12.94, 10.97, 12.0], [11.43, 3.05, 8.0], [3.69, 0.61, 12.38], [0.45, 1.22, 6.04], [6.06, 1.34, 8.48], [12.16, 13.13, 6.58], [13.44, 11.7, 0.89], [9.32, 13.53, 5.35], [12.92, 1.06, 13.28], [11.24, 4.47, 13.93], [7.92, 11.87, 1.51], [8.28, 12.94, 8.94], [7.58, 3.94, 14.33], [13.38, 0.62, 9.57], [8.65, 5.97, 11.69], [4.98, 12.74, 8.28], [1.26, 12.57, 7.18], [1.09, 12.36, 10.52], [4.5, 11.81, 14.25], [3.42, 0.31, 1.61], [8.05, 4.18, 8.82], [0.57, 3.74, 8.14], [7.09, 10.97, 6.35]], "Te": [[14.32, 9.25, 9.35], [3.67, 2.7, 1.14], [1.15, 4.92, 13.82], [3.96, 6.54, 0.82], [10.79, 5.56, 5.11], [4.95, 3.47, 3.41], [1.62, 9.18, 5.92], [12.09, 0.64, 2.7], [1.08, 1.08, 13.04], [11.32, 8.38, 10.39], [2.71, 4.58, 4.64], [2.71, 7.08, 3.12], [0.49, 6.64, 6.1], [8.98, 8.4, 6.96], [0.3, 1.57, 2.33], [14.21, 7.03, 12.78], [5.89, 9.1, 3.81], [9.23, 4.89, 2.94], [12.82, 3.75, 5.03], [10.76, 6.65, 8.27], [0.1, 6.47, 8.9], [6.33, 8.2, 1.32], [13.72, 4.12, 2.39], [9.72, 7.29, 1.64], [2.61, 9.47, 8.46], [4.29, 4.32, 7.0], [5.28, 7.63, 11.86], [2.61, 4.15, 11.49], [7.32, 6.59, 5.76], [2.86, 6.57, 10.31], [12.68, 8.88, 4.18], [4.09, 11.31, 3.54], [10.04, 10.79, 9.56], [12.46, 7.5, 1.77], [5.15, 6.83, 7.53], [10.18, 1.01, 8.36], [10.86, 10.83, 3.79]]}}, "density": {"method": "The volume that VASP's r²SCAN+rVV10 gave after the learned potential's quench.", "known_error": "It was about 4% under the measured density in 32 chalcogenide glasses and films.", "g_per_cm3": 4.03}, "thermal_conductivity": {"method": "Calculated by the harmonic theory of Allen and Feldman, in r²SCAN+rVV10 without spin, by our plane-wave PAW DFT code. That relaxed the cell's atoms again at its volume, to 0.003 eV/Å, and found its force constants by perturbation theory, at 300 eV and Γ. They were interpolated to 4×4×4 wavevectors, with the long-ranged forces of the Born charges. A mode's diffusivity sums its couplings to the others by the heat flux, and we gave that sum's delta function a Gaussian's standard deviation of 0.47 meV, which is four spacings of the lower half of the modes. The modes have Bose–Einstein statistics, and the structure is frozen at every temperature. Anharmonicity, the long free paths of sound waves, any electrons' heat and a film's interfaces are left out.", "known_error": "It usually reads low, and it failed its check on changes. For about 35 chalcogenide glasses and films at room temperature, it gave a median of about 0.75 of the measured value, and 0.6 to 1.15 for eight in ten. Most bulk selenides read about 0.7, as did Ge₂Sb₂Te₅, the best-measured film, while one laboratory's films and two Te-rich glasses mostly read high. It followed the changes among bulk Ge–Ga–Se glasses, but among like tellurides it did worse than assuming none. Other temperatures are unchecked, and many such glasses soften or crystallise below 600 K.", "at_300_k_w_per_m_k": 0.153, "along_x_y_and_z_at_300_k_w_per_m_k": [0.183, 0.12, 0.156], "by_temperature_w_per_m_k": {"100 K": 0.133, "150 K": 0.143, "200 K": 0.148, "250 K": 0.151, "300 K": 0.153, "400 K": 0.155, "500 K": 0.156, "600 K": 0.156}}, "dielectric_response": {"method": "Perturbation theory in r²SCAN+rVV10 by our DFT code, on one shifted k-point, with the ions' part from the harmonic modes at Γ. One soft mode can dominate that part in a cell.", "known_error": "These weren't checked against measurements, and defect levels in a quenched cell's gap can inflate them. In 99 chalcogenide cells the electronic constant was a median 6% above that of a method in VASP, and the static one 9%. In this cell, the program warned that the k-points may be too few for this response.", "electronic_dielectric_constant": 9.12, "static_dielectric_constant": 14.5, "mean_born_charges_e": {"Ge": 2.94, "P": 1.68, "S": -1.56, "Te": 0.2}}, "notes_on_the_results": {"caution": ["Some or all of this glass's cells have partly unmixed, into domains about as wide as a cell. So the values can depend on the cell's size, and needn't be a uniform glass's. "]}, "run_times": ["r²SCAN+rVV10 relaxation, perturbation theory with a field and Allen–Feldman sums in our DFT code (100 atoms): 803 s on 16 vCPUs (AMD EPYC)."]}